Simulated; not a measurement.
{"formula": "CaEuH2I2", "space_group": "P4mm", "property": "refractive index and optical absorption", "method": {"name": "r²SCAN+rVV10 by independent particles, moved to HSE06's gap, without excitons, local fields, phonons or spin–orbit coupling", "program": "dft", "known_error": "We have no test on magnets, and in our tests on 54 other crystals with direct gaps over 1.2 eV, it missed the refractive index measured below the gap by 3% on average."}, "notes": ["Spin–orbit coupling, which is left out, narrows the band gap by an estimated 0.22 eV, and may move the onsets by as much.", "The onsets share the error of HSE06's gap. In our tests on three rock-salt chalcogenides of divalent europium, HSE06's gap was 1 to 1.5 eV narrower than the measured one, and we have no test on its other compounds.", "The remaining notes are on the crystal's structure and ground state.", "r²SCAN can make the volume of a compound of divalent Eu 5% too small.", "r²SCAN puts europium's filled 4f states too high, so the real gap may be much wider than r²SCAN's.", "With spin–orbit coupling a gap in r²SCAN+rVV10 is usually too narrow, so it needn't be nearer the real one than the gap without.", "r²SCAN+rVV10 can choose the wrong magnetic order, or give one to a crystal that really has none."], "caution": "The crystal's structure or ground state is in some doubt; see the notes after the results.", "values": {"refractive_index_at_long_wavelengths": 2.06, "electronic_permittivity": 4.23, "refractive_index_at_589_nm": 2.15, "refractive_index_at_589_nm_by_polarisation": {"across c": 2.16, "along c": 2.12}, "birefringence_at_long_wavelengths": 0.038, "birefringence_at_589_nm": 0.048, "abbe_number": null, "onset_of_direct_absorption_at_1_per_μm_eV": 2.84, "onset_above_band_gap_eV": 0.22, "onset_of_direct_absorption_at_10_per_μm_eV": 3.02, "direct_absorption_at_589_nm_per_μm": 0, "efficiency_of_an_ideal_solar_cell_0.5_μm_thick_by_direct_absorption_percent": 6.4}, "structure": {"cell": {"a": 4.092, "c": 8.664}, "sites": [["Ca", "1a", 0, 0, 0], ["Eu", "1b", 0.5, 0.5, 0.2859], ["H", "2c", 0.5, 0, 0.1382], ["I", "1a", 0, 0, 0.469], ["I", "1b", 0.5, 0.5, 0.8254]], "relaxed_in": "r²SCAN+rVV10", "starting_structure": "a calculated one from the Open Quantum Materials Database"}, "ground_state": {"method": "r²SCAN+rVV10", "program": "dft", "energy_above_hull_meV_per_atom": 4, "magnetic_order": "ferromagnetic", "kind_of_order_is_decided_in_this_method": false}, "notes_on_the_results": {"notes": ["Every transition is moved up by 1.67 eV, which makes the least direct gap 2.71 eV, as in HSE06. The band gap in HSE06 is 2.62 eV, and without phonons nothing is absorbed between the two.", "The transition across r²SCAN+rVV10's least direct gap, at M, is weak: its Kane energy 2|p|²/m is 0.03 eV, as a mean over polarisations (0.04 across c and 0.00 along c). That is summed over the 4 transitions within about 0.03 eV of the lowest. No transition at that point up to 3.0 eV higher has a mean Kane energy of 1 eV.", "The polarisations' onsets lie close together: their spread, from where one reaches 1 per μm to where all do, is 0.04 eV.", "Up to 10 eV, the mean ε₂, smoothed by 0.1 eV, has peaks of 1.7 at 3.2 eV and 7.8 at 7.7 eV.", "The mean index rises by 0.1055 from 656 to 486 nm, for an Abbe number of 10.9, which doesn't count, since the crystal absorbs at or near those wavelengths.", "Sunlight (AM1.5G) offers 4.8 mA/cm² above the band gap of 2.62 eV, of which a film 500 nm thick on a mirror, with no reflection at its front, absorbs 3.0 by direct transitions. With only the radiative loss of a perfect absorber with that gap, a film's efficiency would be 6.4%. That is as uncertain as the absorption near the edge.", "The shift exceeds the gap that it corrects, so the strength of the absorption near the edge is uncertain. Where that absorption is strong, the index is uncertain too, even at long wavelengths. In a magnet one shift for all transitions is crude, and those within an ion's own shell, which colour many such crystals, are missing. Local fields would lower the index and the absorption most for light polarised perpendicular to its layers. In our tests on four layered semiconductors, that index less the one within the layers was 0.2 to 0.6 too high, so a large birefringence may be half the real one, and a small one many times too small or of the wrong sign. If p, d or f levels of I form a band edge, spin–orbit coupling mixes them, which can brighten a weak or forbidden transition, though not one that parity forbids. r²SCAN+rVV10 misplaces the f levels of Eu, so the transitions from or to them are unreliable.", "The remaining notes are on the crystal's structure and ground state.", "The magnetic order is undecided, since the lowest states are too close to rank with confidence."]}, "run_times": {"this_property": ["HSE06 single point with band energies (6 atoms, 75 k-points, bands at 9 k-points, spin-polarised): 36 s on 16 vCPUs (Intel Xeon).", "r²SCAN+rVV10 single point with independent-particle optics (6 atoms, 392 k-points, 196-point k-mesh for the optics, 80 bands, k·p interpolation between the k-points, spin-polarised): 1.7 min on 4 vCPUs (Intel Xeon).", "r²SCAN+rVV10 single point with independent-particle optics (6 atoms, 392 k-points, 1 k-point for the optics, 27 empty bands, spin-polarised): 99 s on 4 vCPUs (Intel Xeon).", "Together these used 23 vCPU-minutes."]}}